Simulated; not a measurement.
{"formula": "CoGeTeO6", "space_group": "P-31c", "property": "infrared spectrum", "method": {"name": "r²SCAN+U (U = 2.3 eV on Co), from the harmonic vibrations at Γ and the Born charges, with those charges from Berry phases, and with the electronic permittivity in HSE06", "program": "dft", "known_error": "In our tests of r²SCAN on 200 measured infrared and Raman lines of 41 crystals, half of the frequencies were within 1.6% and nine in ten within 7%, soft ones worst, but no intensity was compared with a measurement; none of those tests was on a magnet."}, "notes": ["In our tests HSE06's electronic permittivity was 5% below the measured one in MnO, and 7 to 25% below PBEsol+U's in four oxides.", "By symmetry, the optical modes are 3A1g + 8Eg, seen in Raman spectra alone; 5A2u + 9Eu, seen in infrared spectra alone; and 4A1u + 5A2g, seen in neither.", "Only a few kinds of bond are examined in naming a mode's motion, so it may also stretch others.", "The lines are at their harmonic, transverse frequencies. Stability away from Γ wasn't calculated. Intensities are areas, averaged over directions and for a mole of the formula as it's written. A relative one has the largest as 100, and is null where symmetry forbids the line. Brackets give the direction of the field that is absorbed. Only the main shares of the kinetic energy are given.", "The values leave out spin–orbit coupling.", "The remaining notes are on the crystal's structure and ground state.", "In our tests on oxides, the gap in r²SCAN with a U missed measured ones by 0.5 eV on average, and was about as often too wide as too narrow.", "r²SCAN+U can choose the wrong magnetic order, or give one to a crystal that really has none."], "structure": {"cell": {"a": 4.988, "c": 9.003}, "sites": [["Co", "2b", 0, 0, 0], ["Ge", "2c", "1/3", "2/3", 0.25], ["Te", "2d", "2/3", "1/3", 0.25], ["O", "12i", 0.0049, 0.3599, 0.1346]], "relaxed_in": "r²SCAN+U (U = 2.3 eV on Co)", "starting_structure": "a calculated one from the Alexandria database"}, "values": {"infrared_active_lines": 14, "strongest_line_cm-1": 546, "its_intensity_km_per_mol": 2140, "total_intensity_km_per_mol": 5704, "highest_polar_longitudinal_frequency_cm-1": 752, "lines": [{"frequency_cm-1": 82, "symmetry": "Eg", "relative_intensity": null, "raman_active": true, "kinetic_energy": "Te 44%, O 29%, Ge 26%"}, {"frequency_cm-1": 142, "symmetry": "A2g", "relative_intensity": null, "raman_active": false, "kinetic_energy": "Te 83%, O 17%"}, {"frequency_cm-1": 158, "symmetry": "A2g", "relative_intensity": null, "raman_active": false, "kinetic_energy": "Ge 83%, O 16%"}, {"frequency_cm-1": 167, "symmetry": "A2u (∥ c)", "relative_intensity": 9, "raman_active": false, "kinetic_energy": "Co 70%, Te 16%"}, {"frequency_cm-1": 168, "symmetry": "A2u (∥ c)", "relative_intensity": 2, "raman_active": false, "kinetic_energy": "Ge 56%, Te 27%"}, {"frequency_cm-1": 169, "symmetry": "Eu (⊥ c)", "relative_intensity": 0, "raman_active": false, "kinetic_energy": "Co 95%"}, {"frequency_cm-1": 195, "symmetry": "Eu (⊥ c)", "relative_intensity": 6, "raman_active": false, "kinetic_energy": "Co 83%"}, {"frequency_cm-1": 209, "symmetry": "A1u", "relative_intensity": null, "raman_active": false, "kinetic_energy": "Co 99%"}, {"frequency_cm-1": 253, "symmetry": "Eu (⊥ c)", "relative_intensity": 0, "raman_active": false, "kinetic_energy": "O 94%"}, {"frequency_cm-1": 299, "symmetry": "Eg", "relative_intensity": null, "raman_active": true, "kinetic_energy": "O 85%"}, {"frequency_cm-1": 316, "symmetry": "A2u (∥ c)", "relative_intensity": 0, "raman_active": false, "kinetic_energy": "O 87%"}, {"frequency_cm-1": 344, "symmetry": "Eu (⊥ c)", "relative_intensity": 65, "raman_active": false, "kinetic_energy": "O 78%, Ge 20%"}, {"frequency_cm-1": 349, "symmetry": "A2g", "relative_intensity": null, "raman_active": false, "kinetic_energy": "O 96%"}, {"frequency_cm-1": 363, "symmetry": "Eu (⊥ c)", "relative_intensity": 0, "raman_active": false, "kinetic_energy": "Ge 45%, Te 39%"}, {"frequency_cm-1": 363, "symmetry": "Eg", "relative_intensity": null, "raman_active": true, "kinetic_energy": "Ge 56%, O 37%"}, {"frequency_cm-1": 373, "symmetry": "Eg", "relative_intensity": null, "raman_active": true, "kinetic_energy": "O 66%, Te 30%"}, {"frequency_cm-1": 388, "symmetry": "A1u", "relative_intensity": null, "raman_active": false, "kinetic_energy": "O 100%"}, {"frequency_cm-1": 419, "symmetry": "A1g", "relative_intensity": null, "raman_active": true, "kinetic_energy": "O 100%"}, {"frequency_cm-1": 476, "symmetry": "Eg", "relative_intensity": null, "raman_active": true, "kinetic_energy": "O 97%", "motion": "stretches Ge–O"}, {"frequency_cm-1": 487, "symmetry": "Eu (⊥ c)", "relative_intensity": 24, "raman_active": false, "kinetic_energy": "O 96%", "motion": "stretches Ge–O"}, {"frequency_cm-1": 546, "symmetry": "Eu (⊥ c)", "relative_intensity": 100, "raman_active": false, "kinetic_energy": "O 89%", "motion": "stretches Ge–O and Te–O"}, {"frequency_cm-1": 552, "symmetry": "A2u (∥ c)", "relative_intensity": 36, "raman_active": false, "kinetic_energy": "O 77%, Ge 16%", "motion": "stretches Ge–O"}, {"frequency_cm-1": 560, "symmetry": "Eg", "relative_intensity": null, "raman_active": true, "kinetic_energy": "O 91%", "motion": "stretches Ge–O"}, {"frequency_cm-1": 581, "symmetry": "A2g", "relative_intensity": null, "raman_active": false, "kinetic_energy": "O 93%", "motion": "stretches Ge–O"}, {"frequency_cm-1": 599, "symmetry": "Eg", "relative_intensity": null, "raman_active": true, "kinetic_energy": "O 100%", "motion": "stretches Te–O"}, {"frequency_cm-1": 619, "symmetry": "Eu (⊥ c)", "relative_intensity": 0, "raman_active": false, "kinetic_energy": "O 100%", "motion": "stretches Te–O"}, {"frequency_cm-1": 648, "symmetry": "A2u (∥ c)", "relative_intensity": 17, "raman_active": false, "kinetic_energy": "O 89%", "motion": "stretches Te–O"}, {"frequency_cm-1": 652, "symmetry": "A1g", "relative_intensity": null, "raman_active": true, "kinetic_energy": "O 100%", "motion": "stretches Ge–O"}, {"frequency_cm-1": 660, "symmetry": "A1u", "relative_intensity": null, "raman_active": false, "kinetic_energy": "O 99%", "motion": "stretches Ge–O"}, {"frequency_cm-1": 694, "symmetry": "Eg", "relative_intensity": null, "raman_active": true, "kinetic_energy": "O 96%", "motion": "stretches Te–O"}, {"frequency_cm-1": 699, "symmetry": "A1u", "relative_intensity": null, "raman_active": false, "kinetic_energy": "O 100%", "motion": "stretches Te–O"}, {"frequency_cm-1": 703, "symmetry": "A1g", "relative_intensity": null, "raman_active": true, "kinetic_energy": "O 100%", "motion": "stretches Te–O"}, {"frequency_cm-1": 709, "symmetry": "Eu (⊥ c)", "relative_intensity": 7, "raman_active": false, "kinetic_energy": "O 96%", "motion": "stretches Te–O"}, {"frequency_cm-1": 741, "symmetry": "A2g", "relative_intensity": null, "raman_active": false, "kinetic_energy": "O 78%", "motion": "stretches Te–O"}]}, "ground_state": {"method": "r²SCAN+U", "program": "dft", "energy_above_hull_meV_per_atom": 16, "magnetic_order": "antiferromagnetic"}, "notes_on_the_results": {"notes": ["The Born charges, as means over directions and each element's atoms, are 2.52 for Co, 3.87 for Ge, 4.92 for Te and −1.89 for O. A line's dipole needn't follow from the mean Born charges, since their principal values run from 2.72 to 4.44 for Ge and from −2.31 to −1.17 for O."]}, "run_times": {"this_property": ["r²SCAN+U finite-difference Γ-point phonons with their ground state (18 atoms, 75 k-points, spin-polarised): 5.5 min on 16 vCPUs (Intel Xeon).", "r²SCAN+U single point with Berry-phase polarisation, 10 runs (18 atoms, 144 k-points, spin-polarised): 14 to 68 s each on 16 vCPUs, summing to 5.2 min.", "HSE06 single point (18 atoms, 32 k-points, spin-polarised): 74 s on 16 vCPUs (Intel Xeon).", "HSE06 DFPT permittivity and Born charges with their ground state (18 atoms, 32 k-points, further k-points of its own for the field's response, spin-polarised): 3.1 min on 32 vCPUs (Intel Xeon).", "Together these used 4.8 vCPU-hours."]}}